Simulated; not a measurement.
{"formula": "C10H7NS", "space_group": "P-1", "property": "Bader charges", "method": {"name": "r²SCAN+rVV10, with Bader's analysis of the density", "program": "our DFT code", "known_error": "In our tests on over 100 crystals, our DFT code's and VASP's mean charges of an element differed by 0.01 e in the median, and by about 0.3 e at most, in perchlorates, where our DFT code's match a calculation with all the electrons."}, "notes": ["Sites are numbered by element in the order of the structure's list, and are given only where an element's atoms differ by 0.05 e or more.", "A Bader charge is not an oxidation state: in a salt it's usually smaller, and in an alloy it also counts how the atoms share the space.", "Our own script averages the atoms' charges, and gives any maximum of the density on a bond between two like atoms of a non-metal or metalloid to those atoms.", "The remaining notes are on the crystal's structure and ground state.", "In a crystal of molecules, the gap in r²SCAN+rVV10 was typically 35 to 45% narrower than by G₀W₀ in our tests."], "values": {"mean_charges_e": {"C": 0.06, "H": 0.07, "N": -1.3, "S": 0.26}, "charges_of_unlike_sites_e": {"C1": 0.0, "C2": 0.14, "C3": -0.22, "C4": 0.01, "C5": 0.92, "C6": -0.17, "C7": -0.03, "C8": -0.02, "C9": -0.03, "C10": -0.03}, "mean_basin_volumes_Å3": {"C": 10.4, "H": 6.7, "N": 23.7, "S": 25.9}}, "structure": {"cell": {"a": 6.865, "b": 7.216, "c": 9.345, "alpha": 68.33, "beta": 71.74, "gamma": 85.12}, "sites": [["C", "2i", -0.0045, 0.176, 0.309], ["C", "2i", 0.0338, 0.7102, 0.0997], ["C", "2i", 0.0366, 0.2032, 0.1468], ["C", "2i", 0.1151, 0.7331, 0.9321], ["C", "2i", 0.1506, 0.6462, 0.2082], ["C", "2i", 0.1699, 0.2451, 0.854], ["C", "2i", 0.2009, 0.7883, 0.6071], ["C", "2i", 0.2984, 0.2539, 0.6911], ["C", "2i", 0.3122, 0.6992, 0.8451], ["C", "2i", 0.3536, 0.7276, 0.6835], ["H", "2i", 0.1147, 0.1329, 0.3673], ["H", "2i", 0.2347, 0.8028, 0.482], ["H", "2i", 0.2193, 0.3324, 0.6021], ["H", "2i", 0.3306, 0.1036, 0.6891], ["H", "2i", 0.4299, 0.6488, 0.9046], ["H", "2i", 0.4453, 0.3313, 0.6568], ["H", "2i", 0.5053, 0.6976, 0.6173], ["N", "2i", 0.2482, 0.5926, 0.2964], ["S", "2i", 0.2688, 0.1737, 0.0142]], "relaxed_in": "r²SCAN+rVV10", "starting_structure": "a measured one from the Crystallography Open Database"}, "ground_state": {"method": "r²SCAN+rVV10", "program": "our DFT code", "energy_above_hull_meV_per_atom": 214, "magnetic_order": "none"}, "run_times": {"this_property": ["Our DFT code, r²SCAN+rVV10 single point with Bader charges (38 atoms, 112 k-points): 19 s on 16 vCPUs (AMD EPYC)."]}}